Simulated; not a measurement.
{"formula": "KZn2AsH2", "space_group": "P2_1/m", "property": "refractive index and optical absorption", "method": {"name": "r²SCAN by independent particles, moved to HSE06's gap, without excitons, local fields, phonons or spin–orbit coupling", "program": "dft", "known_error": "In our tests on 54 crystals with direct gaps over 1.2 eV, it missed the refractive index measured below the gap by 3% on average, while Abbe numbers were about a quarter too high, and absorption near the edge was often only half the measured."}, "notes": ["The onsets share the error of HSE06's gap. In our tests on 150 semiconductors to which it gave 1 to 4 eV, HSE06 missed the measured gap by 0.3 eV on average, and was up to about 1 eV too narrow in ionic ones.", "Coordinates of k are in the reciprocal axes of the conventional cell.", "The remaining notes are on the crystal's structure and ground state.", "The gap in r²SCAN is typically 20 to 30% too narrow, by our tests."], "structure": {"cell": {"a": 7.266, "b": 4.996, "c": 7.35, "beta": 117.89}, "sites": [["K", "2e", 0.1872, 0.25, 0.2965], ["Zn", "4f", 0.3494, 0.5002, 0.8023], ["As", "2e", 0.6891, 0.25, 0.9196], ["H", "2e", 0.1638, 0.25, 0.6801], ["H", "2e", 0.6796, 0.25, 0.3763]], "relaxed_in": "r²SCAN", "starting_structure": "a calculated one from the Alexandria database"}, "values": {"refractive_index_at_long_wavelengths": 2.25, "electronic_permittivity": 5.05, "refractive_index_at_589_nm": 2.39, "refractive_index_at_589_nm_by_polarisation": {"at 42° from c": 2.29, "at 14° from a": 2.4, "along b": 2.47}, "birefringence_at_long_wavelengths": 0.146, "birefringence_at_589_nm": 0.18, "abbe_number": 12, "onset_of_direct_absorption_at_1_per_μm_eV": 3.23, "onset_above_band_gap_eV": 0.51, "onset_of_direct_absorption_at_10_per_μm_eV": 3.85, "direct_absorption_at_589_nm_per_μm": 0, "efficiency_of_an_ideal_solar_cell_0.5_μm_thick_by_direct_absorption_percent": 2.7}, "ground_state": {"method": "r²SCAN", "program": "dft", "energy_above_hull_meV_per_atom": 43, "magnetic_order": "none"}, "notes_on_the_results": {"notes": ["Every transition is moved up by 0.55 eV, which makes the least direct gap 2.89 eV, as in HSE06. The band gap in HSE06 is 2.72 eV, and without phonons nothing is absorbed between the two.", "The transition across r²SCAN's least direct gap, at a point near k = (0.22, 0, −0.52), is forbidden or nearly so: its Kane energy 2|p|²/m is under 0.01 eV. The first transition at that point whose mean Kane energy is 1 eV or more lies 0.92 eV higher.", "Direct absorption that is under 1 per μm, but can still matter in a thick piece, begins at the least direct gap of 2.89 eV.", "Some polarisation reaches 1 per μm at 3.13 eV, and at 3.31 eV all of them do, a spread of 0.17 eV. The first polarisation lies at 53° from c and the last along b, 90° apart.", "Up to 10 eV, the mean ε₂, smoothed by 0.1 eV, has a peak of 12 at 5.8 eV.", "Sunlight (AM1.5G) offers 3.8 mA/cm² above the band gap of 2.72 eV, of which a film 500 nm thick on a mirror, with no reflection at its front, absorbs 1.2 by direct transitions. With only the radiative loss of a perfect absorber with that gap, a film's efficiency would be 2.7%."]}, "run_times": {"this_property": ["HSE06 single point with band energies (12 atoms, 48 k-points, bands at 8 k-points): 37 s on 16 vCPUs (Intel Xeon).", "r²SCAN single point with independent-particle optics (12 atoms, 72 k-points, 36-point k-mesh for the optics, 96 bands, k·p interpolation between the k-points): 63 s on 4 vCPUs (Intel Xeon).", "r²SCAN single point with independent-particle optics (12 atoms, 72 k-points, 1 k-point for the optics, 20 empty bands): 22 s on 4 vCPUs (Intel Xeon).", "Together these used 16 vCPU-minutes."]}}